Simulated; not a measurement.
{"material": "amorphous Lu₀.₈Sc₀.₂O₁.₅ on GaN", "family": "amorphous insulators on GaN and silicon carbide", "design": {"channel": "GaN", "host": "Lu", "guest": "Sc", "share": 0.2, "nitrogen": 0}, "what": "one periodic stack of amorphous Lu₀.₈Sc₀.₂O₁.₅ and GaN(0001), with two interfaces", "formula": "Ga120Lu32Sc8H18N120O69", "method": "Quenched from the melt with the learned potential PET-MAD, and partly relaxed in r²SCAN with the channel's inner planes held. The barriers use this stack's line-up, HSE06 edges for the channel, and dielectric-dependent PBE0 edges for the vibrating glass. The channel is two mirrored halves, whose backs are capped with hydrogen and face each other across a gap.", "check_against_measurements": {"summary": "Barriers for holes were compared with 18 photoemission values from three groups, mostly of simple oxides on GaN. A change of insulator within one group's values was 0.63 eV off, against 1.03 eV for predicting no change, but among the metal oxides alone it was hardly better than predicting no change. Barriers for electrons failed the same check (1.6 eV off, no better than no change), and oxynitrides, the interface's own dipole and the other properties are unchecked.", "properties": {"barrier for holes": {"bar": "missed, with an error in a change of 0.63 eV, where 0.5 was allowed and predicting no change gives 1.03", "least_change_taken_as_resolved": "0.65 eV"}}, "failed": {"barrier for electrons": "an error in a change of 1.63 eV, against a bar of 0.50 and 1.60 for predicting no change"}}, "known_limit": "Against 12 measured cases on GaN and SiC, ten of this method's conduction edges were within about 0.8 eV, as often high as low. MgO's was about 3 eV too low, and that of an oxide of Al and Ti 1.5 eV too high. So a change in the barrier for electrons between insulators was no better than predicting none.", "caveats": ["By our own rule, a cell is partly crystallised if its cations' strongest Bragg peak is over half a perfect crystal's. Glassy ones have 0.15 to 0.4 of it, and some lie between.", "The hybrid's gaps of these glasses can miss those of real films by about 2 eV either way. Silica's is 9.9 eV against a measured 8.9 (Afanas'ev and Stesmans, 2000), and MgO's barriers on GaN are 2.3 eV for holes and 0.1 for electrons, against a measured 1.2 and 2.8 (Supardan and colleagues, 2019)."], "quench_ps": 13.8, "partly_crystallised": false, "strongest_bragg_peak_of_the_cations": 0.375, "barriers_ev": {"electrons": 1.244, "holes": 1.365}, "r2scan_gap_at_one_k_point_ev": 1.891, "largest_force_left_ev_angstrom": 0.275, "structure_from_learned_potential": {"lattice_angstrom": [[9.567, 5.524, 0.0], [-9.567, 5.524, 0.0], [0.0, 0.0, 44.964]], "sites_fractional": [["Ga", 0.0022, 0.4982, 0.6233], ["Ga", 0.1692, 0.8335, 0.6243], ["Ga", 0.002, 0.9993, 0.6252], ["Ga", 0.1695, 0.3346, 0.6253], ["Ga", 0.3324, 0.6635, 0.6209], ["Ga", 0.3375, 0.1696, 0.6237], ["Ga", 0.5023, 0.5083, 0.624], ["Ga", 0.6729, 0.8339, 0.6222], ["Ga", 0.5079, 0.9944, 0.6243], ["Ga", 0.6643, 0.3314, 0.6245], ["Ga", 0.8368, 0.6668, 0.625], ["Ga", 0.8367, 0.1679, 0.6255], ["N", 0.1653, 0.6669, 0.6092], ["N", 0.3389, 0.001, 0.6111], ["N", 0.1684, 0.1659, 0.6108], ["N", 0.3324, 0.4964, 0.6087], ["N", 0.503, 0.8287, 0.6083], ["N", 0.5011, 0.3374, 0.6101], ["N", 0.6729, 0.6672, 0.6093], ["N", 0.8389, 0.0034, 0.6098], ["N", 0.6697, 0.1671, 0.6106], ["N", 0.8341, 0.4978, 0.6104], ["N", 0.0031, 0.8345, 0.6103], ["N", 0.0029, 0.3329, 0.6099], ["Ga", 0.166, 0.6667, 0.5658], ["Ga", 0.3342, 0.0001, 0.5668], ["Ga", 0.1666, 0.1666, 0.5668], ["Ga", 0.333, 0.4986, 0.5658], ["Ga", 0.5007, 0.8331, 0.5655], ["Ga", 0.5003, 0.3341, 0.5665], ["Ga", 0.6676, 0.6664, 0.5661], ["Ga", 0.8346, 0.001, 0.5664], ["Ga", 0.6675, 0.1669, 0.5668], ["Ga", 0.8332, 0.4998, 0.5667], ["Ga", 0.0002, 0.8336, 0.5667], ["Ga", 0.0004, 0.3329, 0.5665], ["N", 0.0, 0.5, 0.552], ["N", 0.1667, 0.8333, 0.552], ["N", 0.0, 0.0, 0.552], ["N", 0.1667, 0.3333, 0.552], ["N", 0.3333, 0.6667, 0.552], ["N", 0.3333, 0.1667, 0.552], ["N", 0.5, 0.5, 0.552], ["N", 0.6667, 0.8333, 0.552], ["N", 0.5, 0.0, 0.552], ["N", 0.6667, 0.3333, 0.552], ["N", 0.8333, 0.6667, 0.552], ["N", 0.8333, 0.1667, 0.552], ["Ga", 0.0, 0.5, 0.5085], ["Ga", 0.1667, 0.8333, 0.5085], ["Ga", 0.0, 0.0, 0.5085], ["Ga", 0.1667, 0.3333, 0.5085], ["Ga", 0.3333, 0.6667, 0.5085], ["Ga", 0.3333, 0.1667, 0.5085], ["Ga", 0.5, 0.5, 0.5085], ["Ga", 0.6667, 0.8333, 0.5085], ["Ga", 0.5, 0.0, 0.5085], ["Ga", 0.6667, 0.3333, 0.5085], ["Ga", 0.8333, 0.6667, 0.5085], ["Ga", 0.8333, 0.1667, 0.5085], ["N", 0.1667, 0.6667, 0.4942], ["N", 0.3333, 1.0, 0.4942], ["N", 0.1667, 0.1667, 0.4942], ["N", 0.3333, 0.5, 0.4942], ["N", 0.5, 0.8333, 0.4942], ["N", 0.5, 0.3333, 0.4942], ["N", 0.6667, 0.6667, 0.4942], ["N", 0.8333, 1.0, 0.4942], ["N", 0.6667, 0.1667, 0.4942], ["N", 0.8333, 0.5, 0.4942], ["N", 0.0, 0.8333, 0.4942], ["N", 1.0, 0.3333, 0.4942], ["Ga", 0.1667, 0.6667, 0.4507], ["Ga", 0.3333, 1.0, 0.4507], ["Ga", 0.1667, 0.1667, 0.4507], ["Ga", 0.3333, 0.5, 0.4507], ["Ga", 0.5, 0.8333, 0.4507], ["Ga", 0.5, 0.3333, 0.4507], ["Ga", 0.6667, 0.6667, 0.4507], ["Ga", 0.8333, 1.0, 0.4507], ["Ga", 0.6667, 0.1667, 0.4507], ["Ga", 0.8333, 0.5, 0.4507], ["Ga", 0.0, 0.8333, 0.4507], ["Ga", 1.0, 0.3333, 0.4507], ["N", 0.0, 0.5, 0.4365], ["N", 0.1667, 0.8333, 0.4365], ["N", 0.0, 0.0, 0.4365], ["N", 0.1667, 0.3333, 0.4365], ["N", 0.3333, 0.6667, 0.4365], ["N", 0.3333, 0.1667, 0.4365], ["N", 0.5, 0.5, 0.4365], ["N", 0.6667, 0.8333, 0.4365], ["N", 0.5, 0.0, 0.4365], ["N", 0.6667, 0.3333, 0.4365], ["N", 0.8333, 0.6667, 0.4365], ["N", 0.8333, 0.1667, 0.4365], ["Ga", 0.0, 0.5, 0.393], ["Ga", 0.1667, 0.8333, 0.393], ["Ga", 0.0, 0.0, 0.393], ["Ga", 0.1667, 0.3333, 0.393], ["Ga", 0.3333, 0.6667, 0.393], ["Ga", 0.3333, 0.1667, 0.393], ["Ga", 0.5, 0.5, 0.393], ["Ga", 0.6667, 0.8333, 0.393], ["Ga", 0.5, 0.0, 0.393], ["Ga", 0.6667, 0.3333, 0.393], ["Ga", 0.8333, 0.6667, 0.393], ["Ga", 0.8333, 0.1667, 0.393], ["N", 0.1667, 0.6667, 0.3787], ["N", 0.3333, 1.0, 0.3787], ["N", 0.1667, 0.1667, 0.3787], ["N", 0.3333, 0.5, 0.3787], ["N", 0.5, 0.8333, 0.3787], ["N", 0.5, 0.3333, 0.3787], ["N", 0.6667, 0.6667, 0.3787], ["N", 0.8333, 1.0, 0.3787], ["N", 0.6667, 0.1667, 0.3787], ["N", 0.8333, 0.5, 0.3787], ["N", 0.0, 0.8333, 0.3787], ["N", 1.0, 0.3333, 0.3787], ["H", 0.3333, 1.0, 0.356], ["H", 0.1667, 0.1667, 0.356], ["H", 0.3333, 0.5, 0.356], ["H", 0.5, 0.8333, 0.356], ["H", 0.6667, 0.6667, 0.356], ["H", 0.6667, 0.1667, 0.356], ["H", 0.8333, 0.5, 0.356], ["H", 0.0, 0.8333, 0.356], ["H", 1.0, 0.3333, 0.356], ["Ga", 0.0038, 0.5032, 0.002], ["Ga", 0.1698, 0.837, 0.0011], ["Ga", 0.0012, 0.0018, 0.9999], ["Ga", 0.1693, 0.3379, 0.9989], ["Ga", 0.3363, 0.6682, 1.0], ["Ga", 0.3312, 0.1685, 0.0023], ["Ga", 0.5007, 0.5009, 0.9987], ["Ga", 0.6701, 0.8361, 0.0001], ["Ga", 0.5015, 0.0041, 0.0006], ["Ga", 0.6709, 0.3378, 0.0013], ["Ga", 0.8395, 0.6702, 0.9997], ["Ga", 0.8358, 0.167, 0.001], ["N", 0.1712, 0.6698, 0.0147], ["N", 0.3353, 0.0027, 0.0151], ["N", 0.1647, 0.1695, 0.0147], ["N", 0.3363, 0.5028, 0.0141], ["N", 0.5026, 0.8363, 0.0136], ["N", 0.5026, 0.3364, 0.0142], ["N", 0.6693, 0.6682, 0.0134], ["N", 0.8348, 0.0007, 0.0145], ["N", 0.6693, 0.1692, 0.0147], ["N", 0.8363, 0.5035, 0.0148], ["N", 0.0029, 0.8371, 0.0147], ["N", 0.0023, 0.3348, 0.0145], ["Ga", 0.1677, 0.6672, 0.058], ["Ga", 0.3336, 0.0001, 0.0582], ["Ga", 0.1659, 0.1671, 0.0579], ["Ga", 0.3337, 0.5001, 0.0574], ["Ga", 0.5004, 0.8335, 0.0575], ["Ga", 0.5006, 0.3343, 0.0578], ["Ga", 0.6669, 0.6666, 0.0572], ["Ga", 0.8337, 0.9999, 0.0579], ["Ga", 0.667, 0.1669, 0.058], ["Ga", 0.8337, 0.5008, 0.0581], ["Ga", 0.0002, 0.8339, 0.0578], ["Ga", 0.0008, 0.3333, 0.0579], ["N", 0.0, 0.5, 0.072], ["N", 0.1667, 0.8333, 0.072], ["N", 0.0, 0.0, 0.072], ["N", 0.1667, 0.3333, 0.072], ["N", 0.3333, 0.6667, 0.072], ["N", 0.3333, 0.1667, 0.072], ["N", 0.5, 0.5, 0.072], ["N", 0.6667, 0.8333, 0.072], ["N", 0.5, 0.0, 0.072], ["N", 0.6667, 0.3333, 0.072], ["N", 0.8333, 0.6667, 0.072], ["N", 0.8333, 0.1667, 0.072], ["Ga", 0.0, 0.5, 0.1155], ["Ga", 0.1667, 0.8333, 0.1155], ["Ga", 0.0, 0.0, 0.1155], ["Ga", 0.1667, 0.3333, 0.1155], ["Ga", 0.3333, 0.6667, 0.1155], ["Ga", 0.3333, 0.1667, 0.1155], ["Ga", 0.5, 0.5, 0.1155], ["Ga", 0.6667, 0.8333, 0.1155], ["Ga", 0.5, 0.0, 0.1155], ["Ga", 0.6667, 0.3333, 0.1155], ["Ga", 0.8333, 0.6667, 0.1155], ["Ga", 0.8333, 0.1667, 0.1155], ["N", 0.1667, 0.6667, 0.1298], ["N", 0.3333, 1.0, 0.1298], ["N", 0.1667, 0.1667, 0.1298], ["N", 0.3333, 0.5, 0.1298], ["N", 0.5, 0.8333, 0.1298], ["N", 0.5, 0.3333, 0.1298], ["N", 0.6667, 0.6667, 0.1298], ["N", 0.8333, 1.0, 0.1298], ["N", 0.6667, 0.1667, 0.1298], ["N", 0.8333, 0.5, 0.1298], ["N", 0.0, 0.8333, 0.1298], ["N", 1.0, 0.3333, 0.1298], ["Ga", 0.1667, 0.6667, 0.1733], ["Ga", 0.3333, 1.0, 0.1733], ["Ga", 0.1667, 0.1667, 0.1733], ["Ga", 0.3333, 0.5, 0.1733], ["Ga", 0.5, 0.8333, 0.1733], ["Ga", 0.5, 0.3333, 0.1733], ["Ga", 0.6667, 0.6667, 0.1733], ["Ga", 0.8333, 1.0, 0.1733], ["Ga", 0.6667, 0.1667, 0.1733], ["Ga", 0.8333, 0.5, 0.1733], ["Ga", 0.0, 0.8333, 0.1733], ["Ga", 1.0, 0.3333, 0.1733], ["N", 0.0, 0.5, 0.1875], ["N", 0.1667, 0.8333, 0.1875], ["N", 0.0, 0.0, 0.1875], ["N", 0.1667, 0.3333, 0.1875], ["N", 0.3333, 0.6667, 0.1875], ["N", 0.3333, 0.1667, 0.1875], ["N", 0.5, 0.5, 0.1875], ["N", 0.6667, 0.8333, 0.1875], ["N", 0.5, 0.0, 0.1875], ["N", 0.6667, 0.3333, 0.1875], ["N", 0.8333, 0.6667, 0.1875], ["N", 0.8333, 0.1667, 0.1875], ["Ga", 0.0, 0.5, 0.231], ["Ga", 0.1667, 0.8333, 0.231], ["Ga", 0.0, 0.0, 0.231], ["Ga", 0.1667, 0.3333, 0.231], ["Ga", 0.3333, 0.6667, 0.231], ["Ga", 0.3333, 0.1667, 0.231], ["Ga", 0.5, 0.5, 0.231], ["Ga", 0.6667, 0.8333, 0.231], ["Ga", 0.5, 0.0, 0.231], ["Ga", 0.6667, 0.3333, 0.231], ["Ga", 0.8333, 0.6667, 0.231], ["Ga", 0.8333, 0.1667, 0.231], ["N", 0.1667, 0.6667, 0.2453], ["N", 0.3333, 1.0, 0.2453], ["N", 0.1667, 0.1667, 0.2453], ["N", 0.3333, 0.5, 0.2453], ["N", 0.5, 0.8333, 0.2453], ["N", 0.5, 0.3333, 0.2453], ["N", 0.6667, 0.6667, 0.2453], ["N", 0.8333, 1.0, 0.2453], ["N", 0.6667, 0.1667, 0.2453], ["N", 0.8333, 0.5, 0.2453], ["N", 0.0, 0.8333, 0.2453], ["N", 1.0, 0.3333, 0.2453], ["H", 0.3333, 1.0, 0.268], ["H", 0.1667, 0.1667, 0.268], ["H", 0.3333, 0.5, 0.268], ["H", 0.5, 0.8333, 0.268], ["H", 0.6667, 0.6667, 0.268], ["H", 0.6667, 0.1667, 0.268], ["H", 0.8333, 0.5, 0.268], ["H", 0.0, 0.8333, 0.268], ["H", 1.0, 0.3333, 0.268], ["Lu", 0.0261, 0.5248, 0.7555], ["Sc", 0.0061, 0.3274, 0.6912], ["O", 0.1962, 0.003, 0.7158], ["Lu", 0.7635, 0.8368, 0.8051], ["O", 0.317, 0.3328, 0.9024], ["Lu", 0.4976, 0.744, 0.6854], ["O", 0.1633, 0.5069, 0.9032], ["O", 0.8518, 0.6838, 0.9588], ["O", 0.0025, 0.5009, 0.9607], ["Lu", 0.824, 0.9917, 0.6924], ["O", 0.786, 0.8909, 0.8512], ["O", 0.0422, 0.487, 0.8462], ["Sc", 0.6562, 0.1666, 0.875], ["O", 0.527, 0.6914, 0.906], ["O", 0.8384, 0.8254, 0.7212], ["O", 0.0048, 0.4888, 0.6656], ["O", 0.3045, 0.3798, 0.7882], ["O", 0.9981, 0.1704, 0.7189], ["O", 0.4991, 0.0148, 0.9593], ["O", 0.5763, 0.8287, 0.8125], ["O", 0.1865, 0.3496, 0.9584], ["Lu", 0.3722, 0.0069, 0.6863], ["O", 0.6507, 0.3431, 0.6657], ["O", 0.839, 0.1683, 0.9597], ["Lu", 0.4988, 0.3806, 0.6884], ["O", 0.9989, 0.0028, 0.9583], ["Sc", 0.1957, 0.655, 0.8692], ["O", 0.039, 0.3384, 0.7777], ["O", 0.1615, 0.8273, 0.9604], ["O", 0.3167, 0.6477, 0.6612], ["Lu", 0.1884, 0.481, 0.8123], ["Lu", 0.4918, 0.1831, 0.9398], ["Lu", 0.8923, 0.5276, 0.8223], ["O", 0.1556, 0.4948, 0.7197], ["Lu", 0.9656, 0.8954, 0.8684], ["O", 0.3261, 0.1715, 0.9616], ["Lu", 0.026, 0.3257, 0.8781], ["O", 0.1374, 0.2868, 0.84], ["O", 0.8285, 0.4568, 0.7793], ["Lu", 0.5147, 0.9657, 0.746], ["O", 0.3339, 0.304, 0.725], ["Lu", 0.3116, 0.4853, 0.7448], ["O", 0.1568, 0.0426, 0.783], ["Lu", 0.3756, 0.7963, 0.8084], ["O", 0.0079, 0.6506, 0.7191], ["O", 0.4942, 0.1281, 0.7256], ["Lu", 0.1588, 0.6647, 0.9348], ["O", 0.1611, 0.0052, 0.9072], ["Lu", 0.1822, 0.6649, 0.691], ["O", 0.6566, 0.6281, 0.783], ["Lu", 0.5757, 0.835, 0.8627], ["O", 0.5109, 0.9645, 0.6641], ["Lu", 0.1724, 0.1765, 0.9331], ["O", 0.5049, 0.632, 0.725], ["O", 0.0882, 0.6551, 0.7962], ["O", 0.5293, 0.0091, 0.8463], ["O", 0.8837, 0.038, 0.7853], ["Lu", 0.8384, 0.0203, 0.9273], ["Lu", 0.5034, 0.8553, 0.9325], ["Sc", 0.8485, 0.3362, 0.942], ["Lu", 0.3238, 0.1279, 0.7524], ["O", 0.3469, 0.1796, 0.6663], ["O", 0.8639, 0.3431, 0.724], ["Lu", 0.2915, 0.2455, 0.8602], ["Lu", 0.5677, 0.1655, 0.8108], ["O", 0.5013, 0.5373, 0.6644], ["Sc", 0.8557, 0.1542, 0.754], ["O", 0.1601, 0.3217, 0.6666], ["O", 0.239, 0.8203, 0.8427], ["O", 0.4744, 0.3362, 0.836], ["Lu", 0.6816, 0.3187, 0.7479], ["O", 0.3405, 0.8053, 0.9012], ["O", 0.4811, 0.1493, 0.894], ["O", 0.7303, 0.3032, 0.8403], ["O", 0.0045, 0.9931, 0.6676], ["O", 0.8544, 0.1723, 0.6664], ["O", 0.5114, 0.2813, 0.778], ["O", 0.3399, 0.6416, 0.8441], ["Sc", 0.5008, 0.4333, 0.7989], ["O", 0.8368, 0.2917, 0.8996], ["Lu", 0.8337, 0.489, 0.6886], ["O", 0.854, 0.8344, 0.9097], ["Lu", 0.0921, 0.1819, 0.7963], ["O", 0.3023, 0.6269, 0.777], ["O", 0.178, 0.8356, 0.6663], ["Lu", 0.0041, 0.8267, 0.6965], ["O", 0.5056, 0.512, 0.9577], ["O", 0.3713, 0.8251, 0.7136], ["O", 0.8624, 0.6665, 0.6656], ["O", 0.3808, 0.9707, 0.784], ["Lu", 0.1696, 0.1665, 0.6929], ["Lu", 0.6801, 0.6764, 0.9352], ["O", 0.6859, 0.8391, 0.6629], ["Sc", 0.6862, 0.6555, 0.7382], ["O", 0.679, 0.1474, 0.7736], ["Lu", 0.3431, 0.5054, 0.9279], ["O", 0.6597, 0.9935, 0.8997], ["O", 0.6748, 0.8445, 0.9579], ["O", 0.0089, 0.1446, 0.8995], ["O", 0.6799, 0.334, 0.9593], ["O", 0.7026, 0.9926, 0.7292], ["O", 0.0717, 0.7348, 0.8991], ["Lu", 0.1335, 0.8695, 0.809], ["O", 0.3394, 0.6745, 0.958], ["Lu", 0.2907, 0.955, 0.8808], ["Sc", 0.0195, 0.8418, 0.9343], ["O", 0.1754, 0.0268, 0.8475], ["O", 0.672, 0.4781, 0.7206], ["O", 0.9275, 0.7548, 0.8292]]}, "structure_after_r2scan": {"lattice_angstrom": [[9.567, 5.524, 0.0], [-9.567, 5.524, 0.0], [0.0, 0.0, 44.964]], "sites_fractional": [["Ga", 0.9996, 0.4947, 0.6234], ["Ga", 0.1665, 0.8304, 0.6246], ["Ga", 0.9977, 0.9952, 0.6255], ["Ga", 0.1665, 0.3311, 0.6254], ["Ga", 0.3306, 0.662, 0.6207], ["Ga", 0.3342, 0.1659, 0.6239], ["Ga", 0.4995, 0.5042, 0.6234], ["Ga", 0.668, 0.8314, 0.6225], ["Ga", 0.5049, 0.9947, 0.6235], ["Ga", 0.6617, 0.3292, 0.6242], ["Ga", 0.8345, 0.6635, 0.625], ["Ga", 0.8331, 0.1644, 0.6255], ["N", 0.1628, 0.6641, 0.6093], ["N", 0.3345, 0.9983, 0.6106], ["N", 0.1649, 0.1623, 0.611], ["N", 0.3298, 0.494, 0.6087], ["N", 0.5003, 0.8275, 0.6081], ["N", 0.4978, 0.334, 0.6098], ["N", 0.6704, 0.6653, 0.6095], ["N", 0.8353, 0.9996, 0.61], ["N", 0.6686, 0.1665, 0.61], ["N", 0.8322, 0.4955, 0.6102], ["N", 0.0006, 0.8316, 0.6105], ["N", 0.0004, 0.3296, 0.61], ["Ga", 0.1656, 0.6665, 0.566], ["Ga", 0.3335, 0.9998, 0.5668], ["Ga", 0.1662, 0.1661, 0.5671], ["Ga", 0.3325, 0.4983, 0.5659], ["Ga", 0.5004, 0.833, 0.5656], ["Ga", 0.4997, 0.3336, 0.5665], ["Ga", 0.6675, 0.6665, 0.5663], ["Ga", 0.8342, 0.0006, 0.5666], ["Ga", 0.6676, 0.1671, 0.5667], ["Ga", 0.8331, 0.4995, 0.5667], ["Ga", 1.0, 0.8333, 0.5669], ["Ga", 0.0002, 0.3326, 0.5667], ["N", 0.0, 0.5, 0.552], ["N", 0.1667, 0.8333, 0.552], ["N", 0.0, 0.0, 0.552], ["N", 0.1667, 0.3333, 0.552], ["N", 0.3333, 0.6667, 0.552], ["N", 0.3333, 0.1667, 0.552], ["N", 0.5, 0.5, 0.552], ["N", 0.6667, 0.8333, 0.552], ["N", 0.5, 0.0, 0.552], ["N", 0.6667, 0.3333, 0.552], ["N", 0.8333, 0.6667, 0.552], ["N", 0.8333, 0.1667, 0.552], ["Ga", 0.0, 0.5, 0.5085], ["Ga", 0.1667, 0.8333, 0.5085], ["Ga", 0.0, 0.0, 0.5085], ["Ga", 0.1667, 0.3333, 0.5085], ["Ga", 0.3333, 0.6667, 0.5085], ["Ga", 0.3333, 0.1667, 0.5085], ["Ga", 0.5, 0.5, 0.5085], ["Ga", 0.6667, 0.8333, 0.5085], ["Ga", 0.5, 0.0, 0.5085], ["Ga", 0.6667, 0.3333, 0.5085], ["Ga", 0.8333, 0.6667, 0.5085], ["Ga", 0.8333, 0.1667, 0.5085], ["N", 0.1667, 0.6667, 0.4942], ["N", 0.3333, 1.0, 0.4942], ["N", 0.1667, 0.1667, 0.4942], ["N", 0.3333, 0.5, 0.4942], ["N", 0.5, 0.8333, 0.4942], ["N", 0.5, 0.3333, 0.4942], ["N", 0.6667, 0.6667, 0.4942], ["N", 0.8333, 1.0, 0.4942], ["N", 0.6667, 0.1667, 0.4942], ["N", 0.8333, 0.5, 0.4942], ["N", 0.0, 0.8333, 0.4942], ["N", 1.0, 0.3333, 0.4942], ["Ga", 0.1667, 0.6667, 0.4507], ["Ga", 0.3333, 1.0, 0.4507], ["Ga", 0.1667, 0.1667, 0.4507], ["Ga", 0.3333, 0.5, 0.4507], ["Ga", 0.5, 0.8333, 0.4507], ["Ga", 0.5, 0.3333, 0.4507], ["Ga", 0.6667, 0.6667, 0.4507], ["Ga", 0.8333, 1.0, 0.4507], ["Ga", 0.6667, 0.1667, 0.4507], ["Ga", 0.8333, 0.5, 0.4507], ["Ga", 0.0, 0.8333, 0.4507], ["Ga", 1.0, 0.3333, 0.4507], ["N", 0.0, 0.5, 0.4365], ["N", 0.1667, 0.8333, 0.4365], ["N", 0.0, 0.0, 0.4365], ["N", 0.1667, 0.3333, 0.4365], ["N", 0.3333, 0.6667, 0.4365], ["N", 0.3333, 0.1667, 0.4365], ["N", 0.5, 0.5, 0.4365], ["N", 0.6667, 0.8333, 0.4365], ["N", 0.5, 0.0, 0.4365], ["N", 0.6667, 0.3333, 0.4365], ["N", 0.8333, 0.6667, 0.4365], ["N", 0.8333, 0.1667, 0.4365], ["Ga", 0.0, 0.5, 0.393], ["Ga", 0.1667, 0.8333, 0.393], ["Ga", 0.0, 0.0, 0.393], ["Ga", 0.1667, 0.3333, 0.393], ["Ga", 0.3333, 0.6667, 0.393], ["Ga", 0.3333, 0.1667, 0.393], ["Ga", 0.5, 0.5, 0.393], ["Ga", 0.6667, 0.8333, 0.393], ["Ga", 0.5, 0.0, 0.393], ["Ga", 0.6667, 0.3333, 0.393], ["Ga", 0.8333, 0.6667, 0.393], ["Ga", 0.8333, 0.1667, 0.393], ["N", 0.1667, 0.6667, 0.3787], ["N", 0.3333, 1.0, 0.3787], ["N", 0.1667, 0.1667, 0.3787], ["N", 0.3333, 0.5, 0.3787], ["N", 0.5, 0.8333, 0.3787], ["N", 0.5, 0.3333, 0.3787], ["N", 0.6667, 0.6667, 0.3787], ["N", 0.8333, 1.0, 0.3787], ["N", 0.6667, 0.1667, 0.3787], ["N", 0.8333, 0.5, 0.3787], ["N", 0.0, 0.8333, 0.3787], ["N", 1.0, 0.3333, 0.3787], ["H", 0.3333, 1.0, 0.356], ["H", 0.1667, 0.1667, 0.356], ["H", 0.3333, 0.5, 0.356], ["H", 0.5, 0.8333, 0.356], ["H", 0.6667, 0.6667, 0.356], ["H", 0.6667, 0.1667, 0.356], ["H", 0.8333, 0.5, 0.356], ["H", 0.0, 0.8333, 0.356], ["H", 1.0, 0.3333, 0.356], ["Ga", 0.0032, 0.504, 0.0022], ["Ga", 0.1688, 0.8393, 0.0005], ["Ga", 0.0009, 0.0022, 0.999], ["Ga", 0.1682, 0.3383, 0.9988], ["Ga", 0.3358, 0.6693, 0.0001], ["Ga", 0.3307, 0.1693, 0.0024], ["Ga", 0.4999, 0.5011, 0.9984], ["Ga", 0.6696, 0.8368, 0.9999], ["Ga", 0.5015, 0.0045, 0.0015], ["Ga", 0.6719, 0.3393, 0.0017], ["Ga", 0.8392, 0.6715, 0.9989], ["Ga", 0.8353, 0.1676, 0.0008], ["N", 0.1707, 0.6719, 0.0144], ["N", 0.3348, 0.0035, 0.0151], ["N", 0.1639, 0.1697, 0.0144], ["N", 0.3357, 0.5032, 0.014], ["N", 0.5027, 0.8367, 0.0139], ["N", 0.5027, 0.337, 0.0141], ["N", 0.6688, 0.6686, 0.0131], ["N", 0.8351, 0.0014, 0.0141], ["N", 0.6697, 0.1704, 0.0149], ["N", 0.8366, 0.5058, 0.0148], ["N", 0.0019, 0.838, 0.0144], ["N", 0.0017, 0.3355, 0.0145], ["Ga", 0.1677, 0.6678, 0.0578], ["Ga", 0.3333, 0.0001, 0.0582], ["Ga", 0.1654, 0.167, 0.0577], ["Ga", 0.3337, 0.5001, 0.0573], ["Ga", 0.5004, 0.8335, 0.0576], ["Ga", 0.5005, 0.3345, 0.0577], ["Ga", 0.667, 0.6666, 0.0569], ["Ga", 0.8339, 1.0, 0.0576], ["Ga", 0.6673, 0.1671, 0.0581], ["Ga", 0.8338, 0.5014, 0.0581], ["Ga", 1.0, 0.834, 0.0576], ["Ga", 0.0007, 0.3333, 0.0578], ["N", 0.0, 0.5, 0.072], ["N", 0.1667, 0.8333, 0.072], ["N", 0.0, 0.0, 0.072], ["N", 0.1667, 0.3333, 0.072], ["N", 0.3333, 0.6667, 0.072], ["N", 0.3333, 0.1667, 0.072], ["N", 0.5, 0.5, 0.072], ["N", 0.6667, 0.8333, 0.072], ["N", 0.5, 0.0, 0.072], ["N", 0.6667, 0.3333, 0.072], ["N", 0.8333, 0.6667, 0.072], ["N", 0.8333, 0.1667, 0.072], ["Ga", 0.0, 0.5, 0.1155], ["Ga", 0.1667, 0.8333, 0.1155], ["Ga", 0.0, 0.0, 0.1155], ["Ga", 0.1667, 0.3333, 0.1155], ["Ga", 0.3333, 0.6667, 0.1155], ["Ga", 0.3333, 0.1667, 0.1155], ["Ga", 0.5, 0.5, 0.1155], ["Ga", 0.6667, 0.8333, 0.1155], ["Ga", 0.5, 0.0, 0.1155], ["Ga", 0.6667, 0.3333, 0.1155], ["Ga", 0.8333, 0.6667, 0.1155], ["Ga", 0.8333, 0.1667, 0.1155], ["N", 0.1667, 0.6667, 0.1298], ["N", 0.3333, 1.0, 0.1298], ["N", 0.1667, 0.1667, 0.1298], ["N", 0.3333, 0.5, 0.1298], ["N", 0.5, 0.8333, 0.1298], ["N", 0.5, 0.3333, 0.1298], ["N", 0.6667, 0.6667, 0.1298], ["N", 0.8333, 1.0, 0.1298], ["N", 0.6667, 0.1667, 0.1298], ["N", 0.8333, 0.5, 0.1298], ["N", 0.0, 0.8333, 0.1298], ["N", 1.0, 0.3333, 0.1298], ["Ga", 0.1667, 0.6667, 0.1733], ["Ga", 0.3333, 1.0, 0.1733], ["Ga", 0.1667, 0.1667, 0.1733], ["Ga", 0.3333, 0.5, 0.1733], ["Ga", 0.5, 0.8333, 0.1733], ["Ga", 0.5, 0.3333, 0.1733], ["Ga", 0.6667, 0.6667, 0.1733], ["Ga", 0.8333, 1.0, 0.1733], ["Ga", 0.6667, 0.1667, 0.1733], ["Ga", 0.8333, 0.5, 0.1733], ["Ga", 0.0, 0.8333, 0.1733], ["Ga", 1.0, 0.3333, 0.1733], ["N", 0.0, 0.5, 0.1875], ["N", 0.1667, 0.8333, 0.1875], ["N", 0.0, 0.0, 0.1875], ["N", 0.1667, 0.3333, 0.1875], ["N", 0.3333, 0.6667, 0.1875], ["N", 0.3333, 0.1667, 0.1875], ["N", 0.5, 0.5, 0.1875], ["N", 0.6667, 0.8333, 0.1875], ["N", 0.5, 0.0, 0.1875], ["N", 0.6667, 0.3333, 0.1875], ["N", 0.8333, 0.6667, 0.1875], ["N", 0.8333, 0.1667, 0.1875], ["Ga", 0.0, 0.5, 0.231], ["Ga", 0.1667, 0.8333, 0.231], ["Ga", 0.0, 0.0, 0.231], ["Ga", 0.1667, 0.3333, 0.231], ["Ga", 0.3333, 0.6667, 0.231], ["Ga", 0.3333, 0.1667, 0.231], ["Ga", 0.5, 0.5, 0.231], ["Ga", 0.6667, 0.8333, 0.231], ["Ga", 0.5, 0.0, 0.231], ["Ga", 0.6667, 0.3333, 0.231], ["Ga", 0.8333, 0.6667, 0.231], ["Ga", 0.8333, 0.1667, 0.231], ["N", 0.1667, 0.6667, 0.2453], ["N", 0.3333, 1.0, 0.2453], ["N", 0.1667, 0.1667, 0.2453], ["N", 0.3333, 0.5, 0.2453], ["N", 0.5, 0.8333, 0.2453], ["N", 0.5, 0.3333, 0.2453], ["N", 0.6667, 0.6667, 0.2453], ["N", 0.8333, 1.0, 0.2453], ["N", 0.6667, 0.1667, 0.2453], ["N", 0.8333, 0.5, 0.2453], ["N", 0.0, 0.8333, 0.2453], ["N", 1.0, 0.3333, 0.2453], ["H", 0.3333, 1.0, 0.268], ["H", 0.1667, 0.1667, 0.268], ["H", 0.3333, 0.5, 0.268], ["H", 0.5, 0.8333, 0.268], ["H", 0.6667, 0.6667, 0.268], ["H", 0.6667, 0.1667, 0.268], ["H", 0.8333, 0.5, 0.268], ["H", 0.0, 0.8333, 0.268], ["H", 1.0, 0.3333, 0.268], ["Lu", 0.0213, 0.5137, 0.7551], ["Sc", 0.9985, 0.3167, 0.6914], ["O", 0.1861, 0.9902, 0.7154], ["Lu", 0.7102, 0.8152, 0.802], ["O", 0.2896, 0.3371, 0.9], ["Lu", 0.4905, 0.7112, 0.6866], ["O", 0.1636, 0.5228, 0.9041], ["O", 0.8507, 0.6888, 0.9581], ["O", 0.0025, 0.5029, 0.9611], ["Lu", 0.8127, 0.982, 0.6932], ["O", 0.723, 0.8245, 0.8486], ["O", 0.0286, 0.4784, 0.8477], ["Sc", 0.6657, 0.1671, 0.8752], ["O", 0.5168, 0.6874, 0.9062], ["O", 0.8179, 0.7991, 0.7217], ["O", 0.0001, 0.4798, 0.6655], ["O", 0.2831, 0.3532, 0.7899], ["O", 0.9886, 0.1591, 0.7191], ["O", 0.5002, 0.0139, 0.9603], ["O", 0.5433, 0.841, 0.8056], ["O", 0.182, 0.3475, 0.9582], ["Lu", 0.3684, 0.9979, 0.6871], ["O", 0.6449, 0.3412, 0.6649], ["O", 0.8377, 0.1693, 0.9595], ["Lu", 0.4906, 0.3713, 0.6891], ["O", 0.9992, 0.004, 0.9571], ["Sc", 0.1656, 0.657, 0.8693], ["O", 0.0174, 0.3199, 0.78], ["O", 0.1586, 0.8368, 0.9598], ["O", 0.3152, 0.6439, 0.6609], ["Lu", 0.1673, 0.4581, 0.8131], ["Lu", 0.4962, 0.1843, 0.9417], ["Lu", 0.8735, 0.5012, 0.8211], ["O", 0.1508, 0.4816, 0.7196], ["Lu", 0.9122, 0.8453, 0.8638], ["O", 0.3254, 0.1725, 0.9617], ["Lu", 0.0406, 0.3337, 0.8809], ["O", 0.1233, 0.2825, 0.8418], ["O", 0.8228, 0.4571, 0.7768], ["Lu", 0.5076, 0.9487, 0.7481], ["O", 0.3242, 0.287, 0.7252], ["Lu", 0.2982, 0.4592, 0.7459], ["O", 0.1336, 0.0184, 0.7795], ["Lu", 0.3298, 0.7719, 0.8057], ["O", 0.0039, 0.6407, 0.7189], ["O", 0.4857, 0.1113, 0.7269], ["Lu", 0.1567, 0.6695, 0.9359], ["O", 0.1897, 0.0304, 0.9007], ["Lu", 0.1802, 0.6569, 0.6914], ["O", 0.6173, 0.5981, 0.7855], ["Lu", 0.5345, 0.8141, 0.8638], ["O", 0.5109, 0.9764, 0.6628], ["Lu", 0.1735, 0.1768, 0.9334], ["O", 0.493, 0.5971, 0.7255], ["O", 0.083, 0.6463, 0.7968], ["O", 0.5107, 0.002, 0.8503], ["O", 0.8637, 0.0166, 0.7865], ["Lu", 0.8368, 0.0233, 0.9262], ["Lu", 0.5027, 0.8571, 0.9331], ["Sc", 0.8509, 0.3383, 0.9419], ["Lu", 0.3112, 0.1097, 0.7526], ["O", 0.3406, 0.1714, 0.6663], ["O", 0.8567, 0.3326, 0.7241], ["Lu", 0.2315, 0.1925, 0.8642], ["Lu", 0.5387, 0.1395, 0.8116], ["O", 0.495, 0.5275, 0.6641], ["Sc", 0.8485, 0.1438, 0.7559], ["O", 0.1538, 0.3117, 0.6665], ["O", 0.2183, 0.8345, 0.8432], ["O", 0.4079, 0.2477, 0.8364], ["Lu", 0.6718, 0.3025, 0.7484], ["O", 0.3393, 0.8104, 0.9006], ["O", 0.5087, 0.1619, 0.897], ["O", 0.7106, 0.2917, 0.8388], ["O", 0.993, 0.9809, 0.6679], ["O", 0.8479, 0.1619, 0.6663], ["O", 0.501, 0.2701, 0.7788], ["O", 0.3204, 0.6482, 0.8447], ["Sc", 0.4689, 0.3947, 0.8036], ["O", 0.8426, 0.2861, 0.8999], ["Lu", 0.8276, 0.4789, 0.6887], ["O", 0.8481, 0.8352, 0.909], ["Lu", 0.0701, 0.1438, 0.8009], ["O", 0.2779, 0.5998, 0.7764], ["O", 0.1726, 0.826, 0.6665], ["Lu", 0.9936, 0.8143, 0.6974], ["O", 0.5017, 0.5105, 0.9573], ["O", 0.3722, 0.812, 0.7134], ["O", 0.8577, 0.6576, 0.6654], ["O", 0.3596, 0.9597, 0.7837], ["Lu", 0.1599, 0.1543, 0.6932], ["Lu", 0.6747, 0.6765, 0.9347], ["O", 0.6728, 0.8314, 0.6633], ["Sc", 0.6737, 0.628, 0.7408], ["O", 0.6688, 0.1369, 0.7751], ["Lu", 0.3365, 0.507, 0.9279], ["O", 0.6559, 0.9845, 0.8988], ["O", 0.6721, 0.8446, 0.9578], ["O", 0.0086, 0.1417, 0.8995], ["O", 0.6845, 0.3375, 0.9598], ["O", 0.6956, 0.9801, 0.7308], ["O", 0.0537, 0.724, 0.9009], ["Lu", 0.0968, 0.85, 0.8079], ["O", 0.3377, 0.678, 0.9583], ["Lu", 0.3297, 0.9727, 0.8793], ["Sc", 0.0144, 0.8413, 0.9323], ["O", 0.0711, 0.006, 0.8381], ["O", 0.6641, 0.4612, 0.7206], ["O", 0.8981, 0.7052, 0.8301]]}, "definitions": "The barrier for holes is the channel's valence edge less the insulator's, and that for electrons is the insulator's conduction edge less the channel's. By our own rule, the glass's valence edge passes over one filled level for every 20 anions, which in oxides usually puts it 0.2 to 0.7 eV under the highest, and with nitrogen can put it further. Its conduction edge passes over up to as many empty levels that are spread over fewer than ten atoms.", "run_times": ["r²SCAN and HSE06 on the channel's crystal (4 atoms): 11 s on 16 vCPUs (Intel Xeon).", "melt, quench and vibrations of the glass with PET-MAD, 6 runs (100 atoms): 2,195 to 3,966 s each on 4 vCPUs (AMD EPYC).", "r²SCAN relaxation of the glass in the DFT code, 6 runs (100 atoms): 201 to 616 s each on 16 vCPUs (AMD EPYC, Intel Xeon).", "levels of the glass in the DFT code, once with HSE06 and twice with dielectric-dependent PBE0, 6 runs (100 atoms): 675 to 823 s each on 16 vCPUs (Intel Xeon).", "melt and quench of the insulator on the channel with PET-MAD, 10 runs (277 atoms): 797 to 1,746 s each on 16 vCPUs (AMD EPYC, Intel Xeon).", "r²SCAN relaxation of the stack in the DFT code, 10 runs (367 atoms): 353 to 829 s each on 16 vCPUs (AMD EPYC, Intel Xeon)."]}